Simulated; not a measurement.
{"formula": "Ba3Sn2P4", "space_group": "P2_1/c", "property": "vacancy", "of": {"defect": "Ba vacancy", "site": ["Ba", "4e", 0.2604, 0.0664, 0.5129], "charge": 0}, "method": {"name": "r²SCAN+rVV10 supercell, relaxed in a fixed cell", "program": "dft", "known_error": "In 25 pure metals the vacancy's energy was 0.3 eV from the measured one on average and up to 1.1 eV off, and five vacancies other than O's in compounds with a gap were 0.2 to 1.1 eV too low; no alloy or metallic compound was checked, and of magnetic compounds only two oxides, whose O vacancies were 0.3 and 0.9 eV too high."}, "notes": ["It is in a supercell of 108 atoms that repeats every 13.0 Å.", "In the compound the chemical potential of Ba is at most its element's, and wherever it is lower, the vacancy costs less by as much.", "Only the neutral defect was calculated, though in a crystal with a gap a charged one may cost less.", "An element's sites are numbered in the order in which the structure lists them.", "The values leave out spin–orbit coupling."], "caution": "The crystal's structure or ground state is in some doubt; see the notes after the results.", "values": {"formation_energy_with_its_atom_put_in_its_element_eV": 4.93, "element_as": "bcc Ba (space group Im-3m)", "change_of_net_moment_muB": 0.0}, "structure": {"cell": {"a": 7.915, "b": 19.515, "c": 7.745, "beta": 112.54}, "sites": [["Ba", "4e", 0.2082, 0.1823, 0.0068], ["Ba", "4e", 0.2604, 0.0664, 0.5129], ["Ba", "4e", 0.2633, 0.5597, 0.5092], ["Sn", "4e", 0.2098, 0.6217, 0.0214], ["Sn", "4e", 0.3158, 0.7421, 0.8919], ["P", "4e", 0.0014, 0.553, 0.7528], ["P", "4e", 0.0425, 0.682, 0.2125], ["P", "4e", 0.4933, 0.5647, 0.243], ["P", "4e", 0.4905, 0.2028, 0.7919]], "relaxed_in": "r²SCAN+rVV10", "starting_structure": "a calculated one from the Materials Project"}, "ground_state": {"method": "r²SCAN+rVV10", "program": "dft", "energy_above_hull_meV_per_atom": 0, "magnetic_order": "none"}, "notes_on_the_results": {"notes": ["Of the sites that DFT relaxed, the cheapest is Ba2. With no atom moved, it would take 5.86 eV in a run without spin, and perhaps far less with spin.", "Relaxing moves the nearest atoms: 6 P by between 1.92 Å inwards and 0.10 Å outwards; 2 Sn by 0.08 to 0.22 Å inwards. That counts only the distance from the site, and the whole move is up to 3.73 Å. The distances that shorten by 0.4 Å or more, to under 3.6 Å, are 1 Ba–P from 7.14 to 3.30 Å, 1 P–P from 4.28 to 2.23 Å, 1 P–P from 4.57 to 2.29 Å, 1 Ba–P from 5.26 to 3.59 Å and 1 P–P from 6.49 to 3.49 Å.", "The crystal's gap in r²SCAN+rVV10 is 1.08 eV, and the vacancy leaves no level deep in it, and no free electrons or holes. Its filled levels lie up to about 0.2 eV above the valence band.", "A learned potential (PET-OMat) gave DFT its first guesses. It also pushed the atoms around this vacancy to look for other minima, and the lowest that it reached in that way led DFT to the form that counts. Such a search can miss a still lower one. 12 further starting structures for DFT had a new bond between two of the vacancy's anions. Those gave no clearly lower form. Also relaxed: Ba3 from a pushed guess, 0.07 eV higher (its largest move is P's 2.38 Å and its shortest new contact is P–P at 2.17 Å); Ba2 from a starting structure with bonded anions, 0.16 eV higher (its largest move is P's 1.16 Å and its shortest new contact is P–P at 2.27 Å); Ba2 from a starting structure with bonded anions, 0.19 eV higher (its largest move is P's 2.84 Å and its shortest new contact is P–P at 2.25 Å); Ba3 from a starting structure with bonded anions, 0.54 eV higher; Ba1 from its first guess, 0.57 eV higher; Ba2 from its first guess, 0.60 eV higher; Ba1 from a pushed guess, 0.70 eV higher; Ba3 from its first guess, 0.70 eV higher; Ba3 from a starting structure with bonded anions, 1.44 eV higher.", "The remaining notes are on the crystal's structure and ground state.", "At its size, the gap in r²SCAN+rVV10 is typically 20 to 40% too narrow, by our tests, and can be under half the real one."]}, "run_times": {"this_property": ["The learned potential PET-OMat, relaxations of a supercell with a vacancy (107 atoms, 3 defect positions): 76 s on 16 vCPUs (AMD EPYC).", "r²SCAN+rVV10 relaxation in a fixed cell, 30 runs (3 k-points): from 58 s (107 atoms, 9 steps) to 6.8 min (107 atoms, spin-polarised, 5 steps) on 16 vCPUs, summing to 74 min.", "r²SCAN+rVV10 single point, 46 runs: from 21 s (36 atoms, 18 k-points) to 3.4 min (107 atoms, 3 k-points, spin-polarised) on 16 vCPUs, summing to 76 min.", "Together these used 41 vCPU-hours.", "Its runs, timed or not, include those on the perfect crystal, but not any shared ones behind its element's energy."]}}